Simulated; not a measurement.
{"material": "amorphous Sb₂₄S₅₀Te₂₆", "nominal_atomic_percent": {"S": 50.0, "Sb": 24.0, "Te": 26.0}, "how_its_cells_were_made": "A learned potential (a NEP) cooled 6 melts of about 100 atoms (starting temperature 1200 K) at 0.7 K/ps, under 0.3 GPa, and another, PET-MAD, annealed them. VASP, in r²SCAN+rVV10 without spin, then relaxed each glass's atoms and volume at 0 K. The melts were cooled under a load, which was chosen to bring six trial glasses near their measured densities. So fast a quench leaves more disorder than a real glass has, and the composition may really crystallise or unmix.", "cell": "Number 1 of 6. One cell's values scatter about the glass's.", "atoms_in_the_cell": {"S": 50, "Sb": 24, "Te": 26}, "structure": {"method": "A learned potential's quench, last relaxed in r²SCAN+rVV10 by our DFT code.", "cubic_cell_side_angstrom": 14.34, "positions_angstrom": {"S": [[1.5, 7.7, 3.42], [14.14, 8.12, 7.13], [11.42, 5.92, 5.87], [6.0, 5.26, 7.59], [6.98, 9.59, 9.32], [4.91, 8.75, 4.15], [1.68, 1.8, 10.28], [4.95, 1.36, 9.15], [2.99, 6.92, 6.55], [10.94, 5.88, 2.31], [2.87, 4.02, 1.98], [10.18, 14.0, 9.04], [12.13, 12.75, 6.26], [6.68, 9.11, 13.22], [9.39, 11.09, 6.8], [10.02, 4.5, 11.45], [7.34, 12.37, 11.71], [4.56, 3.42, 5.65], [0.26, 12.18, 11.53], [7.59, 14.28, 6.51], [12.47, 8.65, 4.01], [3.82, 10.38, 11.28], [10.77, 12.2, 11.95], [12.95, 3.29, 3.66], [10.44, 1.42, 5.73], [3.76, 10.22, 7.75], [3.82, 13.64, 11.75], [11.94, 10.58, 9.03], [11.12, 2.59, 0.54], [2.14, 4.34, 12.94], [7.72, 6.98, 1.98], [10.74, 10.99, 1.35], [4.37, 7.18, 1.1], [4.14, 7.11, 10.0], [1.28, 4.18, 5.68], [6.39, 0.93, 13.61], [1.05, 13.34, 5.05], [8.39, 7.61, 6.24], [10.79, 8.98, 0.99], [0.82, 11.62, 8.12], [12.38, 0.92, 11.92], [6.23, 12.8, 6.07], [8.2, 4.09, 4.84], [0.87, 0.12, 14.04], [7.78, 12.52, 1.02], [8.08, 10.44, 3.79], [11.73, 6.83, 9.26], [1.6, 8.48, 12.48], [0.82, 5.45, 9.81], [9.72, 9.14, 11.41]], "Sb": [[13.0, 12.77, 8.68], [0.32, 3.66, 11.38], [3.28, 4.65, 7.41], [7.64, 7.83, 11.4], [13.06, 13.28, 13.17], [8.72, 10.72, 13.09], [3.72, 6.64, 3.42], [6.73, 6.03, 5.32], [7.29, 9.95, 6.14], [11.76, 8.33, 6.42], [5.71, 12.92, 13.51], [0.83, 3.94, 0.65], [2.29, 8.78, 10.1], [13.33, 5.24, 8.06], [12.76, 0.67, 5.32], [6.02, 8.82, 1.88], [2.05, 12.44, 13.24], [3.84, 1.78, 11.33], [12.94, 6.14, 3.84], [9.77, 7.96, 3.07], [9.61, 13.42, 5.35], [10.03, 0.16, 11.49], [4.98, 7.79, 7.78], [9.69, 11.53, 9.4]], "Te": [[11.92, 2.93, 8.85], [2.25, 10.08, 2.66], [12.8, 6.26, 13.03], [1.01, 14.12, 2.65], [14.07, 1.56, 7.7], [4.47, 2.24, 0.66], [6.62, 4.59, 13.36], [0.62, 10.2, 6.19], [13.59, 8.73, 12.01], [7.19, 2.09, 9.7], [9.15, 5.84, 13.31], [11.67, 0.16, 1.71], [8.85, 0.32, 0.62], [9.61, 5.7, 9.38], [6.28, 4.52, 10.66], [0.15, 10.44, 0.92], [7.07, 3.6, 2.78], [2.59, 2.5, 4.61], [2.62, 0.26, 6.43], [5.17, 11.16, 9.43], [12.66, 11.8, 2.66], [6.76, 12.55, 3.5], [5.41, 1.26, 3.05], [3.41, 12.9, 2.09], [0.06, 6.71, 0.98], [10.78, 3.03, 2.85]]}}, "density": {"method": "The volume that VASP's r²SCAN+rVV10 gave after the learned potential's quench.", "known_error": "It was about 4% under the measured density in 32 chalcogenide glasses and films.", "g_per_cm3": 4.42}, "thermal_conductivity": {"method": "Calculated by the harmonic theory of Allen and Feldman, in r²SCAN+rVV10 without spin, by our plane-wave PAW DFT code. That relaxed the cell's atoms again at its volume, to 0.003 eV/Å, and found its force constants by perturbation theory, at 300 eV and Γ. They were interpolated to 4×4×4 wavevectors, with the long-ranged forces of the Born charges. A mode's diffusivity sums its couplings to the others by the heat flux, and we gave that sum's delta function a Gaussian's standard deviation of 0.42 meV, which is four spacings of the lower half of the modes. The modes have Bose–Einstein statistics, and the structure is frozen at every temperature. Anharmonicity, the long free paths of sound waves, any electrons' heat and a film's interfaces are left out.", "known_error": "It usually reads low, and it failed its check on changes. For about 35 chalcogenide glasses and films at room temperature, it gave a median of about 0.75 of the measured value, and 0.6 to 1.15 for eight in ten. Most bulk selenides read about 0.7, as did Ge₂Sb₂Te₅, the best-measured film, while one laboratory's films and two Te-rich glasses mostly read high. It followed the changes among bulk Ge–Ga–Se glasses, but among like tellurides it did worse than assuming none. Other temperatures are unchecked, and many such glasses soften or crystallise below 600 K.", "cautions": ["Some of these results are doubtful; see the notes after them."], "at_300_k_w_per_m_k": 0.17, "along_x_y_and_z_at_300_k_w_per_m_k": [0.175, 0.171, 0.164], "by_temperature_w_per_m_k": {"100 K": 0.144, "150 K": 0.157, "200 K": 0.164, "250 K": 0.168, "300 K": 0.17, "400 K": 0.172, "500 K": 0.173, "600 K": 0.174}, "notes_on_the_results": {"cautions": ["In this cell, some interpolated modes away from Γ are imaginary, and are left out."]}}, "run_times": ["r²SCAN+rVV10 relaxation, perturbation theory with a field and Allen–Feldman sums in our DFT code (100 atoms): 1,025 s on 16 vCPUs (AMD EPYC)."]}